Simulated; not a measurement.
{"formula": "LiBaSF", "space_group": "P4/nmm", "property": "electric field gradients and quadrupole couplings", "method": {"name": "r²SCAN", "program": "dft", "known_error": "In our tests on 74 crystals, 83 quadrupole couplings of various elements lay typically 10% from the measured ones, and within 25% four times in five, though small ones can be far off."}, "notes": ["The gradients are for atoms at rest. Vzz is the tensor's principal value of largest size. A coupling is the size of eQVzz/h, for the isotope's tabulated quadrupole moment Q (Stone, IAEA, INDC(NDS)-0833, 2021).", "The remaining notes are on the crystal's structure and ground state.", "The gap in r²SCAN is typically 20 to 30% too narrow, by our tests."], "values": {"sites": {"Li": {"Vzz_1e21_V_per_m2": 0.045, "asymmetry": 0.0, "Vzz_axis": "along c", "isotope": "7Li", "quadrupole_coupling_size_MHz": 0.043, "highest_NQR_line_MHz": 0.022}, "Ba": {"Vzz_1e21_V_per_m2": 1.55, "asymmetry": 0.0, "isotope": "137Ba", "quadrupole_coupling_size_MHz": 8.87, "highest_NQR_line_MHz": 4.44}, "S": {"Vzz_1e21_V_per_m2": -0.27, "asymmetry": 0.0, "isotope": "33S", "quadrupole_coupling_size_MHz": 0.448, "highest_NQR_line_MHz": 0.224}, "F": {"Vzz_1e21_V_per_m2": 1.05, "asymmetry": 0.0}}}, "structure": {"origin_choice": 2, "cell": {"a": 4.177, "c": 9.135}, "sites": [["Li", "2a", 0.75, 0.25, 0], ["Ba", "2c", 0.25, 0.25, 0.3264], ["S", "2c", 0.25, 0.25, 0.8521], ["F", "2b", 0.75, 0.25, 0.5]], "relaxed_in": "r²SCAN", "starting_structure": "a calculated one from the Alexandria database"}, "ground_state": {"method": "r²SCAN", "program": "dft", "energy_above_hull_meV_per_atom": 36, "magnetic_order": "none"}, "run_times": {"this_property": ["r²SCAN single point with electric field gradients (8 atoms, 256 k-points): 5 s on 4 vCPUs (AMD EPYC)."]}}